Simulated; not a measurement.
{"formula": "Mg2Pd8Si", "space_group": "Immm", "property": "electric field gradients and quadrupole couplings", "method": {"name": "r²SCAN", "program": "our DFT code", "known_error": "In our tests on 74 crystals, 83 quadrupole couplings of various elements lay typically 10% from the measured ones, and within 25% four times in five, though small ones can be far off."}, "notes": ["The gradients are for atoms at rest. Vzz is the tensor's principal value of largest size. A coupling is the size of eQVzz/h, for the isotope's tabulated quadrupole moment Q (Stone, IAEA, INDC(NDS)-0833, 2021). A site's number counts its element's sites in the structure's order."], "caution": "Some of these results are doubtful; see the notes after them.", "values": {"sites": {"Mg": {"Vzz_1e21_V_per_m2": -0.34, "asymmetry": 0.18, "Vzz_axis": "along a", "isotope": "25Mg", "quadrupole_coupling_size_MHz": 1.64, "highest_NQR_line_MHz": 0.488}, "Pd1": {"Vzz_1e21_V_per_m2": 1.19, "asymmetry": 0.47, "isotope": "105Pd", "quadrupole_coupling_size_MHz": 19.0, "highest_NQR_line_MHz": 5.48}, "Pd2": {"Vzz_1e21_V_per_m2": 2.01, "asymmetry": 0.76, "isotope": "105Pd", "quadrupole_coupling_size_MHz": 32.1, "highest_NQR_line_MHz": 8.84}, "Pd3": {"Vzz_1e21_V_per_m2": 3.09, "asymmetry": 0.23, "isotope": "105Pd", "quadrupole_coupling_size_MHz": 49.4, "highest_NQR_line_MHz": 14.7}, "Si": {"Vzz_1e21_V_per_m2": 4.22, "asymmetry": 0.23}}}, "structure": {"cell": {"a": 4.44, "b": 5.694, "c": 13.321}, "sites": [["Mg", "4i", 0, 0, 0.1902], ["Pd", "4g", 0, 0.2487, 0], ["Pd", "4j", 0.5, 0, 0.318], ["Pd", "8l", 0, 0.2605, 0.3661], ["Si", "2c", 0.5, 0.5, 0]], "relaxed_in": "r²SCAN", "starting_structure": "a calculated one from the Alexandria database"}, "ground_state": {"method": "r²SCAN", "program": "our DFT code", "energy_above_hull_meV_per_atom": 48, "magnetic_order": "none"}, "notes_on_the_results": {"notes": ["The gradient at Pd1, Pd2 and Pd3 is what is left of large parts that cancel. In our repeats of gradients over 0.3 × 10²¹ V/m² that passed our other checks, our DFT code's and VASP's sizes differed by over a quarter at 3 of 36 sites of Pd and 12 of 55 of Pt.", "At Pd1, Pd2, Pd3 and Si, a coarser mesh of k-points may change the gradient by up to a quarter, or by 0.04 × 10²¹ V/m² where it is small."]}, "run_times": {"this_property": ["Our DFT code, r²SCAN single point with electric field gradients (11 atoms, 1,125 k-points): 16 s on 16 vCPUs (AMD EPYC).", "Our DFT code, r²SCAN single point with electric field gradients (11 atoms, 540 k-points): 26 s on 4 vCPUs (AMD EPYC).", "Together these used 6.0 vCPU-minutes."]}}